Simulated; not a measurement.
{"formula": "Ba2Sr6PdPt", "space_group": "Fm-3m", "property": "relaxed structure and formation energy", "method": {"name": "r²SCAN", "program": "our DFT code", "known_error": "On alloys and other crystals with few anions or none in our tests, it missed measured formation enthalpies by 0.05 eV per atom and volumes by 1.5% on average. Its competing phases and elements may have used any of our builds. Put on one zero, their energies agreed within 0.13 meV per atom in nine of ten, but about one magnetic run in fifty ended in another state."}, "notes": ["A learned potential took the relaxation's first steps, and DFT finished it. No distortion of lower symmetry was looked for, except any that an order of spins or orbitals brings, so the crystal may be unstable against one.", "The values with spin–orbit coupling rest on a further run, with no atom moved and the spins started along c. All the others leave it out. In our tests on six compounds, our DFT code and VASP differed by 0.01 eV per atom on average in the coupling's effect on the formation energy.", "The hull is built from a list of measured and predicted phases of these elements, in the same method. Most of those were relaxed by a learned potential and then loosely by DFT, which in a few left the potential's cell as it was.", "In our tests the cohesive energies of 22 transition metals missed by 0.4 eV per atom on average, and a compound carries its elements' errors in proportion.", "The states at the Fermi level are averaged over about 0.1 eV.", "Our list of phases has no other structure of this formula, so none was compared."], "caution": "Some of these results are doubtful; see the notes after them.", "structure": {"cell": {"a": 12.258}, "sites": [["Ba", "8c", 0.25, 0.25, 0.25], ["Sr", "24e", 0.2524, 0, 0], ["Pd", "4a", 0, 0, 0], ["Pt", "4b", 0.5, 0.5, 0.5]], "relaxed_in": "r²SCAN", "before_relaxation": {"source": "a calculated one from the Alexandria database", "space_group": "Fm-3m", "cell": {"a": 12.261}, "sites": [["Ba", "8c", 0.25, 0.25, 0.25], ["Sr", "24e", 0.2524, 0, 0], ["Pd", "4a", 0, 0, 0], ["Pt", "4b", 0.5, 0.5, 0.5]]}}, "values": {"formation_energy_eV_per_atom": -0.355, "energy_above_hull_meV_per_atom": 31, "cohesive_energy_eV_per_atom": 2.82, "band_gap_eV": 0.0, "states_at_fermi_level_per_eV_per_atom": 0.57, "unenhanced_sommerfeld_coefficient_mJ_per_K2_per_mol_of_atoms": 1.33, "density_g_per_cm3": 3.97, "volume_Å3_per_atom": 46.05, "magnetic_order": "ferromagnetic", "kind_of_order_is_decided_in_this_method": true, "net_moment_μB_per_formula_unit": 0.63, "formation_energy_with_spin_orbit_eV_per_atom": -0.34, "band_gap_with_spin_orbit_eV": 0.0, "states_at_fermi_level_with_spin_orbit_per_eV_per_atom": 0.58, "dimensions_of_bonding": 3, "is_polar": false, "nearest_neighbours_Å": {"Sr–Pt": 3.04, "Sr–Pd": 3.09, "Ba–Sr": 4.33}, "neighbours": {"Ba": "12 Sr at 4.33 Å [cuboctahedron]", "Sr": "1 Pt at 3.04 Å, 1 Pd at 3.09 Å (Pt–Sr–Pd 180°), 8 Sr (4 at 4.29 and 4 at 4.38 Å) and 4 Ba at 4.33 Å", "Pd": "6 Sr at 3.09 Å [octahedron]", "Pt": "6 Sr at 3.04 Å [octahedron]"}, "lowest_mixture_of_other_formulas": [{"formula": "Ba2SrPd", "space_group": "Immm", "share_of_atoms": 0.4, "formation_energy_eV_per_atom": -0.367, "structure_is_from": "Alexandria"}, {"formula": "Sr6Pt", "space_group": "Pnma", "share_of_atoms": 0.35, "formation_energy_eV_per_atom": -0.349, "structure_is_from": "Alexandria"}, {"formula": "Sr4Pt", "space_group": "Cmce", "share_of_atoms": 0.25, "formation_energy_eV_per_atom": -0.469, "structure_is_from": "Alexandria"}], "energy_above_that_mixture_meV_per_atom": 31}, "notes_on_the_results": {"notes": ["The formation energy is relative to bcc Ba, fcc Sr (ferromagnetic in r²SCAN, unlike the real metal; the moments lower that metal by about 8 meV per Sr atom), fcc Pd (ferromagnetic in r²SCAN, unlike the real metal; the moments lower that metal by about 10 meV per Pd atom) and fcc Pt.", "DFT often gives a metal weak moments that the real one lacks, so this one's may not be real."]}, "run_times": {"relaxation_and_ground_state": ["The learned potential PET-MAD, first guess at the structure, which DFT may not use (10 atoms): 11 s on 4 vCPUs (AMD EPYC).", "Our DFT code, r²SCAN single point, 5 runs (10 atoms): from 8 s (4×4×4 k-mesh, light settings) to 29 s (4×4×4 k-mesh, spin-polarised, light settings) on 4 vCPUs (AMD EPYC), summing to 81 s.", "Our DFT code, r²SCAN single point (20 atoms, 32 k-points, spin-polarised, light settings): 30 s on 16 vCPUs (AMD EPYC).", "Our DFT code, r²SCAN relaxation, 3 runs (10 atoms): from 8 s (6×6×6 k-mesh, 2 steps) to 18 s (6×6×6 k-mesh, spin-polarised, 2 steps) on 16 vCPUs (AMD EPYC), summing to 43 s.", "Our DFT code, r²SCAN single point with band energies (10 atoms, 6×6×6 k-mesh, bands at 29 k-points, spin-polarised): 21 s on 16 vCPUs (AMD EPYC).", "Our DFT code, r²SCAN single point with density of states (10 atoms, 4×4×4 k-mesh, 8×8×8 k-mesh for the density of states, spin-polarised): 17 s on 16 vCPUs (AMD EPYC).", "Our DFT code, r²SCAN+SOC single point with density of states (10 atoms, 4×4×4 k-mesh, 8×8×8 k-mesh for the density of states): 54 s on 16 vCPUs (AMD EPYC).", "Together these used 50 vCPU-minutes."]}}